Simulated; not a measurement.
{"formula": "La3Ga5HfO14", "space_group": "P321", "property": "electric field gradients and quadrupole couplings", "method": {"name": "r²SCAN", "program": "dft", "known_error": "In our tests on 74 crystals, 83 quadrupole couplings of various elements lay typically 10% from the measured ones, and within 25% four times in five, though small ones can be far off."}, "notes": ["The gradients are for atoms at rest. Vzz is the tensor's principal value of largest size. A coupling is the size of eQVzz/h, for the isotope's tabulated quadrupole moment Q (Stone, IAEA, INDC(NDS)-0833, 2021). A site's number counts its element's sites in the structure's order.", "Spin–orbit coupling is left out, which can move the gradients at and beside Hf. In our tests it moved some heavy elements' by next to nothing, and Bi's in Bi₂Se₃ by over half.", "The remaining notes are on the crystal's structure and ground state.", "The gap in r²SCAN is typically 20 to 30% too narrow, by our tests."], "caution": "Some of these results are doubtful; see the notes after them.", "values": {"sites": {"La": {"Vzz_1e21_V_per_m2": -8.7, "asymmetry": 0.55, "isotope": "139La", "quadrupole_coupling_size_MHz": 43.3, "highest_NQR_line_MHz": 9.0}, "Ga1": {"Vzz_1e21_V_per_m2": -6.0, "asymmetry": 0.0, "Vzz_axis": "along c (towards a neighbouring O)", "isotope": "69Ga", "quadrupole_coupling_size_MHz": 24.8, "highest_NQR_line_MHz": 12.4}, "Ga2": {"Vzz_1e21_V_per_m2": -5.43, "asymmetry": 0.27, "Vzz_axis": "at 26° to its shortest bond (to O)", "isotope": "69Ga", "quadrupole_coupling_size_MHz": 22.4, "highest_NQR_line_MHz": 11.4}, "Hf": {"Vzz_1e21_V_per_m2": -14.2, "asymmetry": 0.0, "isotope": "177Hf", "quadrupole_coupling_size_MHz": 1159, "highest_NQR_line_MHz": 248}, "O1": {"Vzz_1e21_V_per_m2": 6.25, "asymmetry": 0.0, "isotope": "17O", "quadrupole_coupling_size_MHz": 3.87, "highest_NQR_line_MHz": 1.16}, "O2": {"Vzz_1e21_V_per_m2": 5.94, "asymmetry": 0.2, "isotope": "17O", "quadrupole_coupling_size_MHz": 3.68, "highest_NQR_line_MHz": 1.09}, "O3": {"Vzz_1e21_V_per_m2": 4.7, "asymmetry": 0.9, "isotope": "17O", "quadrupole_coupling_size_MHz": 2.91, "highest_NQR_line_MHz": 0.782}}}, "structure": {"cell": {"a": 8.297, "c": 5.16}, "sites": [["La", "3e", 0.4264, 0, 0], ["Ga", "2d", "1/3", "2/3", 0.469], ["Ga", "3f", 0.7536, 0, 0.5], ["Hf", "1a", 0, 0, 0], ["O", "2d", "1/3", "2/3", 0.8185], ["O", "6g", 0.0829, 0.2281, 0.7568], ["O", "6g", 0.1469, 0.6879, 0.3034]], "relaxed_in": "r²SCAN", "starting_structure": "a calculated one from the Materials Project"}, "ground_state": {"method": "r²SCAN", "program": "dft", "energy_above_hull_meV_per_atom": 2, "magnetic_order": "none"}, "notes_on_the_results": {"notes": ["By Löwdin's projections, Ga1's p orbital along the axis of Vzz holds 0.47 electrons, and the two across it 0.43 each on average; Ga2's p orbital along the axis of Vzz holds 0.45 electrons, and the two across it 0.43 each on average. These counts move charge from anions to cations, so they compare only between sites with like neighbours, and to about 0.03 electron. In our tests an imbalance of under 0.2 electron followed the gradient poorly.", "Where the asymmetry is near 1, Vzz's sign and axis say little."]}, "run_times": {"this_property": ["r²SCAN single point with electric field gradients (23 atoms, 175 k-points): 38 s on 4 vCPUs (AMD EPYC).", "r²SCAN single point (23 atoms, 175 k-points): 56 s on 4 vCPUs (AMD EPYC).", "Together these used 6.3 vCPU-minutes."]}}